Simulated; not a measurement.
{"formula": "TaCr2Si6", "space_group": "C222", "property": "relaxed structure and formation energy", "method": {"name": "r²SCAN", "program": "dft", "known_error": "On magnetic metals in our tests, it missed measured formation enthalpies by 0.08 eV per atom and volumes by 2% on average. Its competing phases and elements may have used any of our builds. Put on one zero, their energies agreed within 0.13 meV per atom in nine of ten, but about one magnetic run in fifty ended in another state."}, "notes": ["A learned potential took the relaxation's first steps, and DFT finished it. No distortion of lower symmetry was looked for, except any that an order of spins or orbitals brings, so the crystal may be unstable against one.", "The values with spin–orbit coupling rest on a further run, with no atom moved and the spins started along c. All the others leave it out.", "The hull is built from a list of measured and predicted phases of these elements, in the same method. Most of those were relaxed by a learned potential and then loosely by DFT, which in a few left the potential's cell as it was.", "In our tests the cohesive energies of 22 transition metals missed by 0.4 eV per atom on average, and a compound carries its elements' errors in proportion.", "A label such as Si1 counts that element's sites, in the structure's order.", "The formation energy is relative to bcc Ta, antiferromagnetic bcc Cr and diamond Si.", "Our list of phases has no other structure of this formula, so none was compared.", "r²SCAN puts the magnetic metals Cr, Fe and Co too low in energy beside many of their compounds, so one that has been made can seem unstable, most of all where that element is among its competing phases. In our tests, the formation energies of CoSb, Co₂P, Zr₂Co, HfCo₂, FeGe, FeSi and Cr₃Si lay about 0.1 to 0.2 eV per atom above measured ones, but those of Pt's alloys with Cr or Fe (CrPt₃, FePt, FePt₃ and Fe₃Pt) lay about as far below.", "r²SCAN can give a metal moments that are too large, or that the real one lacks, and can choose the wrong order."], "caution": "Some of these results are doubtful; see the notes after them.", "structure": {"cell": {"a": 4.575, "b": 7.818, "c": 6.391}, "sites": [["Ta", "2a", 0, 0, 0], ["Cr", "4k", 0.25, 0.25, 0.6617], ["Si", "4g", 0, 0.3348, 0], ["Si", "8l", 0.2396, 0.4163, 0.3401]], "relaxed_in": "r²SCAN", "before_relaxation": {"source": "a guess, made by putting other elements into a known structure and scaling its cell", "space_group": "C222", "cell": {"a": 4.549, "b": 7.845, "c": 6.438}, "sites": [["Ta", "2a", 0, 0, 0], ["Cr", "4k", 0.25, 0.25, 0.6644], ["Si", "4g", 0, 0.3352, 0], ["Si", "8l", 0.2464, 0.4172, 0.3341]]}}, "values": {"formation_energy_eV_per_atom": -0.243, "energy_above_hull_meV_per_atom": 89, "cohesive_energy_eV_per_atom": 5.01, "band_gap_eV": 0.0, "states_at_fermi_level_per_eV_per_atom": 0.14, "unenhanced_sommerfeld_coefficient_mJ_per_K2_per_mol_of_atoms": 0.34, "density_g_per_cm3": 6.59, "volume_Å3_per_atom": 12.7, "magnetic_order": "antiferromagnetic", "kind_of_order_is_decided_in_this_method": false, "net_moment_μB_per_formula_unit": 0.0, "formation_energy_with_spin_orbit_eV_per_atom": -0.241, "band_gap_with_spin_orbit_eV": 0.0, "states_at_fermi_level_with_spin_orbit_per_eV_per_atom": 0.14, "dimensions_of_bonding": 3, "is_polar": false, "nearest_neighbours_Å": {"Cr–Si": 2.43, "Si–Si": 2.43, "Ta–Si": 2.56}, "neighbours": {"Ta": "10 Si (4 at 2.56, 2 at 2.62 and 4 at 2.63 Å) and 4 Cr at 3.13 Å", "Cr": "10 Si at 2.43 to 2.67 Å, 2 Cr at 3.08 Å and 2 Ta at 3.13 Å", "Si1": "5 Si (2 at 2.52, 1 at 2.58 and 2 at 2.64 Å), 2 Cr at 2.53 Å and 3 Ta (1 at 2.62 and 2 at 2.63 Å)", "Si2": "5 Si at 2.43 to 2.72 Å, 4 Cr at 2.43 to 2.67 Å and 1 Ta at 2.56 Å"}, "lowest_mixture_of_other_formulas": [{"formula": "CrSi2", "space_group": "I4/mmm", "share_of_atoms": 0.667, "formation_energy_eV_per_atom": -0.267, "structure_is_from": "the Materials Project"}, {"formula": "TaSi2", "space_group": "P6_422", "share_of_atoms": 0.333, "formation_energy_eV_per_atom": -0.46, "structure_is_from": "the Materials Project"}], "energy_above_that_mixture_meV_per_atom": 89}, "notes_on_the_results": {"notes": ["The states at the Fermi level are averaged over about 0.1 eV. Its bands overlap so little that this average may be what gives it most of them, so they and the Sommerfeld coefficient are only rough.", "The CrSi₂ in the mixture lies 21 meV per atom below a measured form, which is in space group P6_422 (COD 1532201).", "The magnetic order is undecided, since the lowest states are too close to rank with confidence.", "It has no gap, as the valence and conduction bands overlap, by at least 0.16 eV.", "With spin–orbit coupling it has no gap, as the valence and conduction bands overlap by at least 0.17 eV. Without it there is none, as they overlap by at least 0.16 eV. The two overlaps come from different k-points, so a change in them needn't all be the coupling's."]}, "run_times": {"relaxation_and_ground_state": ["The learned potential PET-OMat, first guess at the structure, which DFT may not use (9 atoms): 12 s on 4 vCPUs (AMD EPYC).", "r²SCAN single point, 5 runs (9 atoms): from 9 s (288 k-points, light settings) to 20 s (240 k-points, spin-polarised, light settings) on 4 vCPUs (AMD EPYC), summing to 71 s.", "r²SCAN single point, 15 runs (spin-polarised): from 11 s (18 atoms, 144 k-points, light settings) to 30 s (18 atoms, 400 k-points) on 16 vCPUs (AMD EPYC), summing to 4.1 min.", "r²SCAN relaxation, 4 runs (spin-polarised): from 12 s (9 atoms, 320 k-points, 6 steps) to 50 s (18 atoms, 144 k-points, 9 steps) on 16 vCPUs (AMD EPYC), summing to 2.2 min.", "r²SCAN single point (9 atoms, 288 k-points, spin-polarised, light settings): 2.3 min on 4 vCPUs (AMD EPYC).", "r²SCAN single point with band energies, 3 runs (18 atoms, 384 k-points, spin-polarised): from 27 s (bands at 27 k-points) to 59 s (bands at 176 k-points) on 16 vCPUs (AMD EPYC), summing to 1.9 min.", "r²SCAN single point with density of states (18 atoms, 135 k-points, 1,080-point k-mesh for the density of states, spin-polarised): 39 s on 16 vCPUs (AMD EPYC).", "r²SCAN+SOC single point with density of states (18 atoms, 135 k-points, 1,080-point k-mesh for the density of states): 68 s on 16 vCPUs (AMD EPYC).", "r²SCAN+SOC single point with band energies (18 atoms, 135 k-points, bands at 12 k-points): 29 s on 16 vCPUs (AMD EPYC).", "Together these used 3.0 vCPU-hours."]}}